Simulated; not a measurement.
{"formula": "C12H11ClO", "space_group": "Cc", "property": "refractive index and optical absorption", "method": {"name": "r²SCAN+rVV10 by independent particles, moved to HSE06's gap, without excitons, local fields, phonons or spin–orbit coupling", "program": "dft", "known_error": "In our tests on three crystals of molecules or rare-gas atoms the refractive index was 6 to 9% too high, partly because their relaxed cells are denser than the measured ones."}, "notes": ["Local fields, which are strong in a molecule or a molecular ion, would lower the index most along its bonds, and can halve the birefringence, though they hardly changed a carbonate's.", "The onsets rest on HSE06's gap, which is too narrow in such crystals, and leave out excitons, which lower a real edge and so take back much of that error, or reverse it. In our two tests, that gap lay 0.3 and 0.4 eV above the measured edge of absorption.", "The remaining notes are on the crystal's structure and ground state.", "In a crystal of molecules, the gap in r²SCAN+rVV10 was typically 35 to 45% narrower than by G₀W₀ in our tests."], "values": {"refractive_index_at_long_wavelengths": 1.9, "electronic_permittivity": 3.61, "refractive_index_at_589_nm": 2.02, "refractive_index_at_589_nm_by_polarisation": {"along c": 1.58, "perpendicular to the bc plane": 2.19, "along b": 2.23}, "birefringence_at_long_wavelengths": 0.494, "birefringence_at_589_nm": 0.642, "abbe_number": 7.4, "onset_of_direct_absorption_at_1_per_μm_eV": 2.89, "onset_above_band_gap_eV": 0.0, "onset_of_direct_absorption_at_10_per_μm_eV": 3.15, "direct_absorption_at_589_nm_per_μm": 0, "efficiency_of_an_ideal_solar_cell_0.5_μm_thick_by_direct_absorption_percent": 5.9}, "structure": {"cell": {"a": 8.35, "b": 19.537, "c": 6.789, "beta": 123.1}, "sites": [["C", "4a", 0, 0.0045, 0], ["C", "4a", 0.0013, 0.0751, 0.0009], ["C", "4a", 0.0541, 0.1136, 0.5341], ["C", "4a", 0.1495, 0.1784, 0.6001], ["C", "4a", 0.1589, 0.0465, 0.5987], ["C", "4a", 0.1527, 0.4944, 0.2827], ["C", "4a", 0.1584, 0.4234, 0.286], ["C", "4a", 0.205, 0.3451, 0.8142], ["C", "4a", 0.3241, 0.4697, 0.8892], ["C", "4a", 0.331, 0.3871, 0.3935], ["C", "4a", 0.3313, 0.3106, 0.3939], ["C", "4a", 0.3602, 0.3967, 0.9113], ["H", "4a", 0.0178, 0.4784, 0.701], ["H", "4a", 0.0564, 0.2242, 0.5338], ["H", "4a", 0.0272, 0.3939, 0.2078], ["H", "4a", 0.104, 0.3531, 0.6251], ["H", "4a", 0.1234, 0.3513, 0.8959], ["H", "4a", 0.2431, 0.0417, 0.5198], ["H", "4a", 0.1855, 0.2909, 0.2933], ["H", "4a", 0.2611, 0.0414, 0.7889], ["H", "4a", 0.2591, 0.293, 0.8429], ["H", "4a", 0.4091, 0.2903, 0.3191], ["H", "4a", 0.4018, 0.2901, 0.5725], ["O", "4a", 0.3245, 0.1852, 0.7237], ["Cl", "4a", 0.2198, 0.118, 0.1399]], "relaxed_in": "r²SCAN+rVV10", "starting_structure": "a measured one from the Crystallography Open Database"}, "ground_state": {"method": "r²SCAN+rVV10", "program": "dft", "energy_above_hull_meV_per_atom": 169, "magnetic_order": "none"}, "notes_on_the_results": {"notes": ["Every transition is moved up by 0.64 eV, which makes the least direct gap 2.89 eV, as in HSE06. That is also its band gap.", "The transition across r²SCAN+rVV10's least direct gap, at Γ, is weak: its Kane energy 2|p|²/m is 0.62 eV, as a mean over polarisations. The first transition at that point whose mean Kane energy is 1 eV or more lies 0.57 eV higher.", "Some polarisation reaches 1 per μm at 2.89 eV, and at 3.46 eV all of them do, a spread of 0.57 eV. The first polarisation lies along b and the last along c, 90° apart.", "Up to 10 eV, the mean ε₂, smoothed by 0.1 eV, has 5 peaks, of which the lowest in energy and the most prominent are 5.9 at 3.6 eV, 3.0 at 5.4 eV, 2.6 at 6.0 eV and 2.1 at 6.5 eV.", "Sunlight (AM1.5G) offers 2.5 mA/cm² above the band gap of 2.89 eV, of which a film 500 nm thick on a mirror, with no reflection at its front, absorbs 2.5. With only the radiative loss of a perfect absorber with that gap, a film's efficiency would be 5.9%.", "The remaining notes are on the crystal's structure and ground state.", "Its volume ends 8% smaller than in the measured structure from which it began. The calculation leaves out thermal and zero-point expansion."]}, "run_times": {"this_property": ["HSE06 single point with band energies (50 atoms, 20 k-points, bands at 3 k-points): 48 s on 16 vCPUs (AMD EPYC).", "r²SCAN+rVV10 single point with independent-particle optics (50 atoms, 40 k-points, 188 bands, k·p interpolation between the k-points): 37 s on 16 vCPUs (AMD EPYC).", "r²SCAN+rVV10 single point with independent-particle optics (50 atoms, 40 k-points, 1 k-point for the optics, 64 empty bands): 39 s on 16 vCPUs (AMD EPYC).", "Together these used 33 vCPU-minutes."]}}